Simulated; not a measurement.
{"formula": "MgAlVS4", "space_group": "Imma", "property": "Bader charges", "method": {"name": "r²SCAN, with Bader's analysis of the density", "program": "our DFT code", "known_error": "In our tests on over 100 crystals, our DFT code's and VASP's mean charges of an element differed by 0.01 e in the median, and by about 0.3 e at most, in perchlorates, where our DFT code's match a calculation with all the electrons."}, "notes": ["Sites are numbered by element in the order of the structure's list, and are given only where an element's atoms differ by 0.05 e or more.", "A Bader charge is not an oxidation state: in a salt it's usually smaller, and in an alloy it also counts how the atoms share the space.", "Our own script averages the atoms' charges, and gives any maximum of the density on a bond between two like atoms of a non-metal or metalloid to those atoms.", "The remaining notes are on the crystal's structure and ground state.", "r²SCAN can choose the wrong magnetic order, or give one to a crystal that really has none."], "caution": "The crystal's structure or ground state is in some doubt; see the notes after the results.", "structure": {"cell": {"a": 7.127, "b": 7.147, "c": 10.489}, "sites": [["Mg", "4e", 0, 0.25, 0.6221], ["Al", "4a", 0, 0, 0], ["V", "4c", 0.25, 0.25, 0.25], ["S", "8h", 0, 0.0161, 0.2329], ["S", "8i", 0.2269, 0.25, 0.0132]], "relaxed_in": "r²SCAN", "starting_structure": "a calculated one from the Alexandria database"}, "values": {"mean_charges_e": {"Mg": 1.68, "Al": 2.37, "V": 1.58, "S": -1.4}, "charges_of_unlike_sites_e": {"S1": -1.32, "S2": -1.49}, "mean_basin_volumes_Å3": {"Mg": 6.3, "Al": 4.7, "V": 10.0, "S": 28.1}}, "ground_state": {"method": "r²SCAN", "program": "our DFT code", "energy_above_hull_meV_per_atom": 38, "magnetic_order": "antiferromagnetic"}, "notes_on_the_results": {"notes": ["The remaining notes are on the crystal's structure and ground state.", "In rougher runs, whose k-points may differ, another magnetic order lies only 3.7 meV per V above the one that is given, and has a gap in r²SCAN that is about 0.3 eV wider.", "Calculated moments can open a gap as narrow as this crystal's in one that is really a metal, as r²SCAN's do in TaSe₂, though a real gap may also be wider."]}, "run_times": {"this_property": ["Our DFT code, r²SCAN single point with Bader charges (28 atoms, 192 k-points, spin-polarised): 75 s on 16 vCPUs (AMD EPYC)."]}}